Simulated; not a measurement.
{"formula": "LiTl3Ce2S6", "space_group": "C2/m", "property": "band gap", "method": {"name": "HSE06, without phonons or spin–orbit coupling, but for the values that name the coupling", "program": "dft", "known_error": "In our three tests on gaps that end in an empty f level, HSE06 without spin–orbit coupling lay 0 to 1.1 eV above the measured optical gap."}, "notes": ["The change that spin–orbit coupling makes to the gap is from HSE06 made self-consistent with it.", "Coordinates of k are in the reciprocal axes of the conventional cell.", "The remaining notes are on the crystal's structure and ground state.", "r²SCAN leaves the 4f electron of trivalent Ce at the Fermi level, which can make an insulator a metal. A partly filled 4f shell has several states in r²SCAN, and a calculation can end in one that is up to 0.1 eV per atom above the lowest."], "caution": "The crystal's structure or ground state is in some doubt; see the notes after the results.", "structure": {"cell": {"a": 6.949, "b": 12.076, "c": 7.702, "beta": 107.17}, "sites": [["Li", "2a", 0, 0, 0], ["Tl", "2d", 0, 0.5, 0.5], ["Tl", "4h", 0, 0.1602, 0.5], ["Ce", "4g", 0, 0.333, 0], ["S", "4i", 0.2755, 0, 0.8056], ["S", "8j", 0.2409, 0.1734, 0.2054]], "relaxed_in": "r²SCAN+rVV10", "starting_structure": "a calculated one from the Alexandria database"}, "values": {"band_gap_eV": 1.51, "gap_type": "direct", "valence_top_at": "zone-boundary point k = (0, 0, 0.5)", "conduction_bottom_at": "zone-boundary point k = (0, 0, 0.5)", "least_direct_gap_eV": 1.51, "band_gap_with_spin_orbit_eV": 1.4, "least_direct_gap_with_spin_orbit_eV": 1.4}, "ground_state": {"method": "r²SCAN+rVV10", "program": "dft", "energy_above_hull_meV_per_atom": 30, "band_gap_eV": 0.86, "band_gap_with_spin_orbit_eV": 0.78, "magnetic_order": "none"}, "notes_on_the_results": {"notes": ["The remaining notes are on the crystal's structure and ground state.", "Its Ce comes out tetravalent, with no moment, which is doubtful in a compound without N, O, F or Cl: in our tests Ce was trivalent in all 30 such compounds that had a gap and a measured structure, though most of their formulas ask for that. So the real crystal, if it exists, may have moments on Ce, and then a narrower gap or none, whatever the method's usual error."]}, "run_times": {"this_property": ["HSE06 single point with band energies, 2 runs (12 atoms): 29 s (18 k-points, bands at 1 k-point) and 3.0 min (48 k-points, bands at 5 k-points) on 16 vCPUs.", "HSE06+SOC single point with band energies (12 atoms, 18 k-points, bands at 1 k-point): 3.5 min on 16 vCPUs (AMD EPYC).", "Together these used 1.9 vCPU-hours."]}}